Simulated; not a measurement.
{"formula": "Ti2MnPdSb2", "space_group": "R3m", "property": "altermagnetism and spin splitting", "method": {"name": "r²SCAN", "program": "dft", "known_error": "Its classing of a given order agreed with a second analysis for all 137 antiferromagnets in our tests, so it is as sure as the calculated order and structure."}, "notes": ["The values leave out spin–orbit coupling.", "The remaining notes are on the crystal's structure and ground state.", "r²SCAN can give a metal moments that are too large, or that the real one lacks, and can choose the wrong order."], "structure": {"cell": {"a": 4.338, "c": 21.234}, "sites": [["Ti", "3a", 0, 0, 0], ["Ti", "3a", 0, 0, 0.4941], ["Mn", "3a", 0, 0, 0.1204], ["Pd", "3a", 0, 0, 0.6239], ["Sb", "3a", 0, 0, 0.2428], ["Sb", "3a", 0, 0, 0.7504]], "relaxed_in": "r²SCAN", "starting_structure": "a calculated one, made by putting other elements into a structure from the Materials Project or the Crystallography Open Database and relaxing it with the learned potential PET-OMat"}, "values": {"is_altermagnet": false, "largest_spin_moment_within_a_sphere_μB": 2.56}, "ground_state": {"method": "r²SCAN", "program": "dft", "energy_above_hull_meV_per_atom": 30, "magnetic_order": "antiferromagnetic"}, "notes_on_the_results": {"notes": ["In the calculated order, spins are parallel out to 4.34 Å, and opposed in half of the Mn–Mn pairs at 7.51 Å and in half at 8.67 Å. The real crystal's pattern can be another.", "It isn't an altermagnet, since a translation takes one spin's atoms to the other's, which makes the two spins' bands the same at every k-point. None of the orders that were searched is one."]}}